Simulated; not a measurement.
{"formula": "Hf2TaCo", "space_group": "P4/mmm", "property": "plasma frequency and Fermi velocity", "method": {"name": "r²SCAN", "program": "The DFT code and BoltzTraP2 26.3.1", "known_error": "In our tests on 28 metals, its plasma frequencies missed the measured ones by 13% in the median and were mostly too high, most of all in the magnets Fe and FeSn, at 1.7 and 2.6 times the measured."}, "notes": ["BoltzTraP2 interpolated the bands from 654 irreducible k-points. The sums over the Fermi surface are at 300 K, without spin–orbit coupling. The plasma frequency is Drude's, unscreened. All electrons are taken to have one mean free path λ, which isn't calculated. Correlations that make electrons heavier are left out.", "These are the figures of the magnetic order that is given, and can change much with that order.", "The remaining notes are on the crystal's structure and ground state.", "r²SCAN puts the magnetic metals Cr, Fe and Co too low in energy beside many of their compounds, so one that has been made can seem unstable, most of all where that element is among its competing phases.", "r²SCAN can give a metal moments that are too large, or that the real one lacks, and can choose the wrong order."], "values": {"plasma_frequency_eV": 4.45, "rms_fermi_velocity_1e5_m_per_s": 4.15, "resistivity_times_mean_free_path_1e-16_ohm_m2": 11.6, "lowest_plasma_frequency_eV": 3.0, "highest_plasma_frequency_eV": 5.02, "resistivity_times_mean_free_path_along_best_axis_1e-16_ohm_m2": 9.21, "resistivity_times_mean_free_path_along_worst_axis_1e-16_ohm_m2": 24.4, "spin_polarisation_of_current_percent": -15}, "structure": {"cell": {"a": 3.132, "c": 7.327}, "sites": [["Hf", "2g", 0, 0, 0.2794], ["Ta", "1c", 0.5, 0.5, 0], ["Co", "1d", 0.5, 0.5, 0.5]], "relaxed_in": "r²SCAN", "starting_structure": "a calculated one from the Alexandria database"}, "ground_state": {"method": "r²SCAN", "program": "dft", "energy_above_hull_meV_per_atom": 80, "magnetic_order": "ferromagnetic"}, "notes_on_the_results": {"notes": ["The plasma frequency is 5.02 eV in the ab plane and 3.00 along c, with a root mean square of 4.45.", "The resistivity times λ is 9.21 × 10⁻¹⁶ Ω m² in the ab plane and 24.4 along c, with a harmonic mean of 11.6.", "The mean plasma frequency is 2.90 eV for the majority spin and 3.38 eV for the minority spin, which add in squares. In these sums the two spins have 0.42 and 0.37 states per eV and atom, with root-mean-square velocities of 3.71 and 4.59 × 10⁵ m/s. With one relaxation time, the current's spin polarisation is 15%, in favour of the minority spin."]}, "run_times": {"this_property": ["r²SCAN single point with band energies, 5 runs (4 atoms, 2,904 k-points, spin-polarised): from 16 s (bands at 105 k-points) to 22 s (bands at 654 k-points) on 16 vCPUs (AMD EPYC), summing to 94 s.", "BoltzTraP2, band interpolation and Boltzmann transport, 3 runs (4 atoms, 9 bands): from 8 s (105 irreducible k-points) to 10 s (654 irreducible k-points) on 4 vCPUs (AMD EPYC), summing to 26 s.", "Together these used 27 vCPU-minutes."]}}